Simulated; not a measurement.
{"formula": "Na2Ti3Cl8", "space_group": "C2/m", "property": "magnetocrystalline anisotropy and orbital moments", "method": {"name": "r²SCAN with spin–orbit coupling, in the projected form, by second variation, without the spins' canting", "program": "dft", "known_error": "Our tests hardly cover such a crystal, and so don't give its error. r²SCAN has no unique form for spins that can tilt. On 60 random magnets with small cells, in the DFT code but with older PAW data and coarser k-meshes, the spin–orbit part in its multicollinear form, which we trust less, differed from the projected form's by a median of 21%, and had the other sign for 6."}, "notes": ["These values belong to the calculated collinear order, which may well not be the real one, and another order would have others.", "In the calculated order, spins are opposed in all of the Ti1–Ti2 pairs at 3.75 Å and in none of the Ti2–Ti2 pairs at 3.76 Å. An element's sites are numbered as they come in the structure. The real crystal's pattern can be another.", "The remaining notes are on the crystal's structure and ground state.", "In our tests on five chlorides and bromides, the gap in r²SCAN with a U was up to 1.5 eV too narrow.", "r²SCAN+U can choose the wrong magnetic order, or give one to a crystal that really has none.", "With a U, an order of the d orbitals can distort a crystal far more than it really does."], "caution": "Some of these results are doubtful; see the notes after them.", "values": {"anisotropy_constant_MJ_per_m3": 0.016, "anisotropy_energy_meV_per_magnetic_atom": 0.011, "easy_axis": "b", "hard_axis": "[0.22 0 1]", "direction_is_clear_of_the_known_error": false, "spin_magnetisation_T": 0.07, "orbital_moments_μB": {"spins along b": {"Ti2": -0.029, "Ti1": -0.028}, "spins along [1 0 0.40]": {"Ti2": -0.028, "Ti1": -0.028}}}, "structure": {"cell": {"a": 12.961, "b": 7.519, "c": 7.844, "beta": 123.49}, "sites": [["Na", "4i", 0.3412, 0, 0.5262], ["Ti", "2a", 0, 0, 0], ["Ti", "4e", 0.25, 0.25, 0], ["Cl", "4i", 0.0959, 0, 0.7859], ["Cl", "4i", 0.3994, 0, 0.2211], ["Cl", "8j", 0.1605, 0.2384, 0.2216]], "relaxed_in": "r²SCAN+U (U = 1.4 eV on Ti)", "starting_structure": "a measured one from the Crystallography Open Database"}, "ground_state": {"method": "r²SCAN+U", "program": "dft", "energy_above_hull_meV_per_atom": 3, "magnetic_order": "ferrimagnetic", "kind_of_order_is_decided_in_this_method": false}, "notes_on_the_results": {"notes": ["These values may be far off, even in sign, since it is an insulator whose Ti has 2 of one spin's d orbitals, and none of the other's, over 80% full.", "Spin–orbit coupling is added to the collinear state by second variation. In r²SCAN the spin moments within atomic spheres are Ti2 1.54, Ti1 −1.51 μB. This calculation leaves out the U, so its moments and gap differ from the ground state's. Without spin–orbit coupling, and on a rough k-mesh, the gap is about 0.9 eV.", "The easiest direction comes out as b. Spins along [1 0 0.40] cost 0.0108 meV per magnetic atom more, and along [0.22 0 1], the hardest, 0.0494. The barrier between the first two is K = 0.0162 MJ/m³. K is less than semilocal functionals usually miss by in an insulator, so which direction is easier isn't settled.", "In meV per magnetic atom, the energy along [1 0 0.40] less that along b is made of −0.0004 from spin–orbit coupling in second variation and +0.0112 from the dipolar fields between the atoms (without a sample's shape). Half the change in each element's spin–orbit energy is Na +0.0000, Ti −0.0002, Cl −0.0002. That splits what two elements cause together equally between them, and would add up to the first part if second order were exact.", "Orbital moments are means over a site's atoms, projected on orthogonalised (Löwdin) atomic orbitals, in second variation, and positive where parallel to the atom's spin.", "The anisotropy field 2|K|/M would be 0.56 T and the hardness 1.95, but no field, magnetic hardness or energy product is given as a value, since K's sign isn't settled.", "The dipolar part is summed over the spin density of the run without spin–orbit coupling. It leaves out each atom's field on itself, taking an atom to be all the points that lie nearest to it. With touching spheres as the atoms, it would be +0.0108 meV per magnetic atom, in place of +0.0112.", "In its projected form, r²SCAN sees the spin density only along the direction that is being tested, so a tilt of the spins away from that direction has no exchange field. Symmetry lets the spins cant when they lie along some of these directions. The projected form leaves out the energy of that canting, which can exceed the whole anisotropy, and reverse its sign. Second variation in the multicollinear form, which includes canting but can also give an ion a false anisotropy, above all one of spin ½, would make the whole energy along [1 0 0.40] less that along b +0.0165 meV per magnetic atom, in place of +0.0108.", "The finest k-mesh has 384 points, with a smearing of 0.05 eV. The directions are compared by their free energies at that smearing. The PAW data and the cutoff, of 396 eV, are the defaults of the DFT code.", "The anisotropy is for 0 K, and includes the dipolar energy. We haven't tested the orbital moments against measurements. The anisotropy belongs to the distorted crystal, and can be quite different in space group R3m, with which the relaxation began.", "The remaining notes are on the crystal's structure and ground state.", "Its volume ends 11% larger than in the measured structure from which it began, which is beyond the usual error.", "The crystal's structure is within 0.1 Å of space group R-3m.", "The crystal's relaxation began in space group R3m with 13 atoms in the primitive cell, and didn't keep that symmetry.", "The magnetic order is undecided, since the lowest states are too close to rank with confidence."]}, "run_times": {"this_property": ["r²SCAN single point, 2 runs (13 atoms, spin-polarised): 28 s (3×3×3 k-mesh) and 31 s (48 k-points) on 4 vCPUs (Intel Xeon).", "NumPy and SciPy, dipolar sum over the spin density: 14 s on 4 vCPUs (Intel Xeon).", "r²SCAN single point with force-theorem magnetic anisotropy, continued from the converged state, 3 runs (13 atoms, 48 k-points, spin-polarised): from 63 s to 4.1 min (384-point k-mesh for the non-self-consistent bands) on 4 vCPUs (Intel Xeon), summing to 8.2 min.", "Together these used 37 vCPU-minutes."]}}